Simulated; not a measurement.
{"step": "Al(iPr-amd)(C2H5)* → Al(C2H5)* + iPr-amd*", "abbreviations": {"iPr-amd": "N,N'-diisopropylacetamidinate, C8H17N2"}, "face": "NiAl(100)", "about": "Part of a network of reactions for the thermal atomic layer deposition of NiAl on itself. The slab was cut from the crystal at rev-vdW-DF2's lattice (a = 2.881 Å), and is 8.6 Å thick, with its lowest 57% of atoms held and Al outermost. In rev-vdW-DF2 its surface energy is 26% above that of the lowest face that was tried, (110), at chemical potentials midway between those of the film's equilibria with its two neighbouring solids. In rev-vdW-DF2's tests of this slab with Cl, CO and an adatom, a finer k-mesh than the energies' moved an energy of adsorption by up to 0.02 eV (1.4%), a wider cell (where the site was the same) by 0.007 eV (0.4%), and more held layers by 0.03 eV (1.9%), where the percentages are of those energies' mean size.", "method": "Plane-wave PAW DFT in our DFT code. rev-vdW-DF2 made the structures and vibrations, from starts that learned potentials proposed, and r²SCAN+rVV10, optB88-vdW and RPBE are single points on those structures. optB88-vdW is close kin to rev-vdW-DF2, so their agreement shows little, and RPBE has no dispersion, so it binds large fragments too weakly. A star marks what is adsorbed. Each fragment is alone in its cell on a clean face, where a film that grows is crowded and rough. Energies are electronic, with no zero-point energy unless they say so. The slab is Al72Ni54, with its lowest 72 atoms held, in a cell of 1.49 nm² by 27.5 Å, with a dipole correction. Its k-mesh is 2×2 shifted for structures and 3×3 shifted for energies, which are extrapolated from a Gaussian smearing of 0.2 eV. Each energy had a search for lower electronic states. rev-vdW-DF2's also tested for a magnet, and the other methods have spin only where it found one. Wavenumbers are with the slab held still, so by the reduced mass the stretch of a bond to one of its atoms is too low, by up to about half where that atom is much the lighter. Reactants and products are each at their lowest found, and apart, from runs that aren't among those timed here. Atoms count as bonded within 1.22 times the sum of their covalent radii plus 0.1 Å, and hollows of different stacking aren't told apart.", "search": "The learned potential PET-MAD began 32 scans, and refined the lowest, which it also tried at 24 other places. Another learned potential climbed from 32 copies of the lowest tops. DFT tried 1 of the lowest paths, and a lower one may exist. Moves between sites and conformers are taken to be faster than the step. One calculator jumped between all these structures, which is the likely cause of any warning on its trajectory's energy.", "known_errors": ["Against 15 barriers of small molecules on Ru, Rh, Ir and NiAl, derived from measurements (three are those of functionals that match molecular beams, one of them RPBE), the mean absolute error was 0.41 eV (46% of the mean size) in rev-vdW-DF2, 0.50 (55%) in r²SCAN+rVV10, 0.35 (39%) in optB88-vdW and 0.16 (18%) in RPBE. On average rev-vdW-DF2 put the 7 from the gas 0.56 eV (77%) too low, the 5 splittings on the surface 0.29 eV (31%) too low and the 3 recombinations 0.28 eV (22%) too high. In rev-vdW-DF2, 29 differences between them of over 0.2 eV (0.87 on average) were 58% off, and 86% had the right sign. So rev-vdW-DF2 missed our pass mark (0.2 eV and 25%, with differences under 50% off and 85% right in sign). RPBE met it. Trends between faces are barely tested. No measured case had a halogen, a precursor or a large ligand, or was on Mo or a silicide.", "In all 26 whole reactions that were checked against tabulated enthalpies (of metal halides, carbonyls and RuO₄), all four methods put the way from the gaseous precursor to the film too far uphill, by a mean 1.6 to 1.9 eV a molecule (47% to 57% of the mean size). Their spread doesn't show this error, and how it's shared among the steps is unknown.", "A random 162 steps were searched again on PET-MAD alone, about three times as hard and from another seed. In rev-vdW-DF2 its top was over 0.1 eV lower (about 14% of a typical barrier) in 24, and that much higher in 11. Only 10 of the lower ones were converged saddles that lead to the products, and those were at most 0.5 eV lower.", "As a test of the program alone, VASP made r²SCAN+rVV10 single points on the same structures for 1099 steps of smaller fragments without spin. Its barriers differed from our DFT code's by a mean 0.004 eV (0.6% of their mean size), and by at most 0.03."], "outcome": "The top is a saddle that was converged on DFT's forces, with a negative curvature along its mode. DFT relaxations from its two sides gave the structures before and after it. Those could stop at 0.05 eV/Å, so either may be a shelf and no true minimum. It's the highest point of a path of several stages, not all of which DFT followed.", "top_above_the_reactants_eV": {"rev-vdW-DF2": 0.92, "r²SCAN+rVV10": 1.07, "optB88-vdW": 0.96, "RPBE": 0.8, "range": "0.27 eV, 29% of their mean size (0.15 eV without RPBE)"}, "reaction_energy_eV": {"rev-vdW-DF2": -0.46, "r²SCAN+rVV10": -0.42, "optB88-vdW": -0.4, "RPBE": -1.24, "range": "0.84 eV, 133% of their mean size (0.06 eV without RPBE)", "signs": "agree"}, "rates": {"about": "By transition-state theory, at kT/h over the highest in free energy of the top and the two sides, with no tunnelling, diffusion or count of equivalent paths. Where two fragments meet, a constant is per site, and is to be multiplied by both coverages. The adsorbate's atoms vibrate harmonically on a rigid slab, with imaginary modes and those under 50 cm⁻¹ raised to that, which understates the entropy of what is loosely bound.", "°C": [200, 300, 400], "forward": {"rev-vdW-DF2_zero_point_change_to_the_top_eV": -0.05, "rev-vdW-DF2_prefactor_over_the_top_at_300_°C_per_s": "1.5e+13", "log10_rate_constant_per_s": {"rev-vdW-DF2": [3.8, 5.5, 6.7], "r²SCAN+rVV10": [2.3, 4.2, 5.6], "optB88-vdW": [3.4, 5.1, 6.4], "RPBE": [5.1, 6.6, 7.6], "range": [2.8, 2.4, 2.0], "range_without_RPBE": [1.5, 1.3, 1.1]}}, "backward": {"rev-vdW-DF2_zero_point_change_to_the_top_eV": -0.08, "rev-vdW-DF2_prefactor_over_the_top_at_300_°C_per_s": "1.3e+11", "log10_rate_constant_per_s": {"rev-vdW-DF2": [-2.8, -0.4, 1.4], "r²SCAN+rVV10": [-3.9, -1.3, 0.6], "optB88-vdW": [-2.6, -0.2, 1.5], "RPBE": [-9.8, -6.1, -3.6], "range": [7.2, 5.9, 5.1], "range_without_RPBE": [1.3, 1.1, 0.9]}}}, "in_rev-vdW-DF2": {"apart": {"Al(iPr-amd)(C2H5)*": "Al to 3 Al; C to 1 Al; N to 1 Al (×2)", "Al(C2H5)*": "Al to 4 Al", "iPr-amd*": "N to 1 Al (×2)"}, "along_the_path": {"before": {"eV_against_the_top_on_the_structures_mesh": -0.36, "parting_Al1–N25_Å": 2.07, "bonded": "Al to 4 Al; C to 1 Al; N to 2 Al; N to 1 Al"}, "top": {"eV_against_the_top_on_the_structures_mesh": 0.0, "parting_Al1–N25_Å": 3.13, "bonded": "Al to 2 Al; C to 1 Al; N to 2 Al; N to 1 Al"}, "after": {"eV_against_the_top_on_the_structures_mesh": -1.17, "parting_Al1–N25_Å": 5.18, "bonded": "Al to 4 Al; C to 1 Al; N to 2 Al; N to 1 Al"}}, "at_the_top": {"bonds_to_the_slab_Å": {"Al1–Al(s)": [2.56, 2.58], "C13–Al(s)": [2.14], "N14–Al(s)": [1.99, 2.11], "N25–Al(s)": [1.93]}, "own_bonds_Å": {"Al1–C2": 2.0, "C2–C5": 1.54, "C9–C13": 1.54, "C13–N14": 1.54, "N14–C15": 1.52, "C15–C17": 1.53, "C15–C21": 1.53, "C13–N25": 1.5, "N25–C26": 1.49, "C26–C28": 1.52, "C26–C32": 1.54}, "bader_charge_e": "not given, as its basins were doubtful", "work_function_eV": {"clean": 4.24, "with_it": 3.67}, "largest_move_of_a_slab_atom_Å": 0.2, "wavenumbers_cm-1": "64i 29 59 61 85 96 105 109 126 129 162 168 175 179 195 204 216 218 222 253 260 263 276 287 331 381 399 408 412 453 488 564 572 579 595 659 725 763 825 837 881 892 894 904 913 922 924 949 965 1008 1038 1065 1089 1092 1108 1113 1145 1146 1153 1211 1280 1285 1307 1336 1337 1338 1358 1358 1361 1366 1385 1395 1405 1410 1420 1427 1432 1436 1439 1442 1449 1450 1464 2823 2848 2878 2908 2914 2918 2925 2941 2951 2955 2958 2963 2965 2972 2975 2984 2987 2998 3006 3027 3032 3071", "structure_Å": "Al1 0.00 0.00 2.12; C2 -0.05 -0.44 4.07; H3 -0.80 0.19 4.58; H4 0.93 -0.21 4.54; C5 -0.39 -1.93 4.23; H6 -0.47 -2.21 5.29; H7 0.37 -2.57 3.77; H8 -1.35 -2.18 3.76; C9 3.27 4.26 2.78; H10 2.64 5.15 2.90; H11 4.24 4.62 2.40; H12 3.46 3.85 3.78; C13 2.65 3.31 1.74; N14 3.53 2.07 1.52; C15 3.96 1.47 2.85; H16 3.23 1.84 3.58; C17 3.87 -0.06 2.92; H18 3.99 -0.38 3.96; H19 2.91 -0.44 2.55; H20 4.68 -0.54 2.34; C21 5.37 1.90 3.27; H22 5.51 2.99 3.21; H23 5.57 1.58 4.30; H24 6.12 1.43 2.62; N25 1.23 2.88 1.94; C26 0.50 3.56 3.03; H27 0.70 4.65 2.97; C28 -1.02 3.42 2.93; H29 -1.34 2.37 2.87; H30 -1.50 3.89 3.80; H31 -1.43 3.93 2.04; C32 0.88 3.07 4.44; H33 1.95 3.11 4.64; H34 0.55 2.03 4.58; H35 0.38 3.69 5.20; Al(s) -1.38 0.66 0.07; Al(s) 0.80 -1.38 0.10; Al(s) 2.71 4.56 0.00; Al(s) 2.75 0.77 0.06; Al(s) 4.73 2.59 0.02; Al(s) 0.62 2.65 0.12"}}, "notes": ["Whatever has over nine atoms other than H is in a wider cell than the rest. Each energy is taken against its own cell's clean slab."], "run_times": ["a search for a fragment's poses with the learned potential PET-MAD (161 atoms): 1,395 s on 16 vCPUs (AMD EPYC).", "a search for a step's saddles with the learned potential PET-MAD (161 atoms): 3,412 s on 16 vCPUs (AMD EPYC).", "rev-vdW-DF2 search for a saddle and its ends in our DFT code, with the learned potential PET-MAD choosing the steps (161 atoms): 1,098 s on 16 vCPUs (AMD EPYC).", "rev-vdW-DF2 relaxation of a slab in our DFT code (126 atoms): 69 s on 16 vCPUs (Intel Xeon).", "rev-vdW-DF2 single point on a slab in our DFT code, with a search for lower electronic states, 3 runs (126 to 161 atoms): 41 to 1,013 s each on 16 vCPUs (AMD EPYC, Intel Xeon).", "r²SCAN+rVV10 single point on a slab in our DFT code, with a search for lower electronic states, 2 runs (126 to 161 atoms): 296 to 311 s each on 16 vCPUs (AMD EPYC, Intel Xeon).", "optB88-vdW single point on a slab in our DFT code, with a search for lower electronic states, 2 runs (126 to 161 atoms): 165 to 259 s each on 16 vCPUs (AMD EPYC, Intel Xeon).", "RPBE single point on a slab in our DFT code, with a search for lower electronic states, 2 runs (126 to 161 atoms): 74 to 196 s each on 16 vCPUs (AMD EPYC, Intel Xeon).", "searches for saddles and their ends with a learned potential, and not DFT (161 atoms): 36 s on one shared H100.", "rev-vdW-DF2 force constants of an adsorbate by finite differences in our DFT code, 6 runs (161 atoms): 894 to 1,528 s each on 16 vCPUs (AMD EPYC, Intel Xeon)."]}